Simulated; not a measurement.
{"formula": "Sr3P6O6N8", "space_group": "P-3", "property": "point defect", "of": {"defect": "Si on N's site", "site": ["N", "6g", 0.0275, 0.3302, 0.3942]}, "method": {"name": "HSE06 supercell at one k-point, with the atoms held where r²SCAN left them after a search in PBEsol, and corrected for its size", "program": "VASP 6.6.1, with our DFT code for the band gap and the permittivities, and pydefect 0.10.1 for the correction"}, "notes": ["Only the nearest neighbours are listed, so longer bonds may be left out.", "The remaining notes are on the crystal's structure and ground state.", "The gap in r²SCAN is typically 20 to 30% too narrow, by our tests."], "caution": "Some of these results are doubtful; see the notes after them.", "values": {"host_band_gap_eV": 6.01, "stable_charges": [3, 2, 1, 0, -1], "transition_levels": [{"charges": "+3/+2", "above_valence_band_eV": 0.54, "below_conduction_band_eV": 5.47}, {"charges": "+2/+1", "above_valence_band_eV": 0.94, "below_conduction_band_eV": 5.07}, {"charges": "+1/0", "above_valence_band_eV": 2.75, "below_conduction_band_eV": 3.26}, {"charges": "0/-1", "above_valence_band_eV": 3.1, "below_conduction_band_eV": 2.91}]}, "structure": {"cell": {"a": 7.312, "c": 6.031}, "sites": [["Sr", "1a", 0, 0, 0], ["Sr", "2d", "1/3", "2/3", 0.1158], ["P", "6g", 0.176, 0.3982, 0.6104], ["O", "6g", 0.0739, 0.3641, 0.8387], ["N", "2d", "1/3", "2/3", 0.58], ["N", "6g", 0.0275, 0.3302, 0.3942]], "relaxed_in": "r²SCAN", "starting_structure": "a measured one from the Crystallography Open Database"}, "ground_state": {"method": "r²SCAN", "program": "our DFT code", "energy_above_hull_meV_per_atom": 0, "magnetic_order": "none"}, "notes_on_the_results": {"notes": ["Charges from +3 to −1 were calculated, in a supercell of 69 atoms whose images lie 9.5 Å apart. There, at one mean-value k-point, away from Γ, VASP relaxed 16 defect structures with PBEsol, and then, with r²SCAN, the best at each charge that the defect held. A relaxation stops, often at its first step in the second functional, once it is predicted to gain under 4 meV more in the first or 8 meV in the second, and that gain is counted. One that runs out of steps may have up to 50 meV left. The size correction (after Kumagai and Oba) uses a static permittivity of 9.9 to 12.9 by axis. Of two sites it is on the one that is lowest at a charge of −1, by 0.46 eV in PBEsol. Its other charges were started only there, and on another site its levels may differ.", "VASP then ran HSE06 on five of the defect's structures and on the perfect cell, with the atoms held. Those are the states that were stable in r²SCAN or might become so, and the hybrid hasn't tested any other charge. The valence-band top is the perfect cell's highest level, moved by r²SCAN's step from its k-point to the true top, and the gap of 6.0 eV is HSE06's by our DFT code.", "As the Fermi level rises through the gap, the defect's charge goes from +3 to +2, then +1, then 0, then −1. (+3/+2) lies 0.54 eV above the valence-band top and 5.47 eV below the conduction-band bottom. (+2/+1) lies 0.94 eV above the valence-band top and 5.07 eV below the conduction-band bottom. (+1/0) lies 2.75 eV above the valence-band top and 3.26 eV below the conduction-band bottom. (0/−1) lies 3.10 eV above the valence-band top and 2.91 eV below the conduction-band bottom.", "Counting from the valence-band top, the study from r²SCAN's energies, in the same gap, has (+3/+2) at 0.54 eV; (+2/+1) at 1.13 eV; (+1/0) at 2.59 eV; (0/−1) at 3.12 eV.", "At a charge of −1, it has 2 P at 2.05 to 2.12 Å and 2 Sr at 2.93 Å, where N had 2 P at 1.60 Å and 1 Sr at 2.89 Å, and lies 0.7 Å off the site. At a charge of 0, with one unpaired electron and 56% of the atoms' spin on one Si, it has 2 P at 2.12 to 2.16 Å and 2 Sr at 2.93 to 3.06 Å, where N had 2 P at 1.60 Å and 1 Sr at 2.89 Å, and lies 0.6 Å off the site. At a charge of +1, it has 1 N at 2.00 Å and 2 P at 2.15 to 2.20 Å, where N had 2 P at 1.60 Å, and lies 0.7 Å off the site, and one N atom has moved 0.7 Å towards the defect's site. At a charge of +2, with one unpaired electron and 51% of the atoms' spin on one Si, it has 1 O at 1.75 Å, where N had 2 P at 1.60 Å (of which 2 P are now 2.18 to 2.25 Å away), and lies 0.6 Å off the site, and one O atom has moved 0.8 Å towards the defect's site. At a charge of +3, it has 2 O at 1.73 to 1.76 Å, where N had 2 P at 1.60 Å (of which 2 P are now 2.35 to 2.40 Å away), and lies 1.1 Å off the site, and 2 Sr atoms have moved 0.6 to 0.8 Å away from the defect's site.", "HSE06 often makes so wide a gap too narrow, by a few tenths of an eV or, in the widest, by over 2 eV, so levels may lie further from one edge or both than is given, and one just inside the true gap may be missed."], "on_the_method": {"known_error": "Only two deep acceptors' levels were checked, which were 0.06 and 0.13 eV deeper than measured."}}, "run_times": {"this_property": ["Our DFT code, r²SCAN single point (23 atoms, 4×4×4 k-mesh): 12 s on 4 vCPUs (AMD EPYC).", "Our DFT code, HSE06 single point with band energies (23 atoms, 3×3×3 k-mesh, bands at 2 k-points): 49 s on 16 vCPUs (AMD EPYC).", "Our DFT code, r²SCAN single point with band energies (23 atoms, 80 k-points, bands at 4 k-points): 10 s on 4 vCPUs (AMD EPYC).", "Our DFT code, r²SCAN DFPT Γ-point phonons, permittivity and Born charges with their ground state (23 atoms, 4×4×4 k-mesh, further k-points of its own for the field's response): 53 s on 16 vCPUs (AMD EPYC).", "pydefect, finite-size charge corrections, 21 runs: 2 to 3 s each on 4 vCPUs (AMD EPYC), summing to 55 s.", "Its runs, timed or not, include those on the perfect crystal, and the semilocal search for the defect's structures."]}}